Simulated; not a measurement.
{"formula": "Gd2VZnAs2O2", "space_group": "P-4m2", "property": "relaxed structure and formation energy", "method": {"name": "r²SCAN", "program": "dft", "known_error": "On magnetic metals in our tests, it missed measured formation enthalpies by 0.08 eV per atom and volumes by 2% on average. Its competing phases and elements may have used any of our builds. Put on one zero, their energies agreed within 0.13 meV per atom in nine of ten, but about one magnetic run in fifty ended in another state."}, "notes": ["A learned potential took the relaxation's first steps, and DFT finished it. No distortion of lower symmetry was looked for, except any that an order of spins or orbitals brings, so the crystal may be unstable against one.", "The hull is built from a list of measured and predicted phases of these elements, in the same method. Most of those were relaxed by a learned potential and then loosely by DFT, which in a few left the potential's cell as it was.", "In our tests the cohesive energies of 22 transition metals missed by 0.4 eV per atom on average, and a compound carries its elements' errors in proportion.", "The states at the Fermi level are averaged over about 0.1 eV.", "A label such as O1 counts that element's sites, in the structure's order.", "Our list of phases has no other structure of this formula, so none was compared.", "r²SCAN can give a metal moments that are too large, or that the real one lacks, and can choose the wrong order."], "caution": "Some of these results are doubtful; see the notes after them.", "structure": {"cell": {"a": 3.977, "c": 8.901}, "sites": [["Gd", "2g", 0, 0.5, 0.3744], ["V", "1a", 0, 0, 0], ["Zn", "1b", 0.5, 0.5, 0], ["As", "2g", 0, 0.5, 0.8224], ["O", "1c", 0.5, 0.5, 0.5], ["O", "1d", 0, 0, 0.5]], "relaxed_in": "r²SCAN", "before_relaxation": {"source": "a calculated one from the Open Quantum Materials Database", "space_group": "P-4m2", "cell": {"a": 3.994, "c": 8.891}, "sites": [["Gd", "2g", 0, 0.5, 0.3754], ["V", "1a", 0, 0, 0], ["Zn", "1b", 0.5, 0.5, 0], ["As", "2g", 0, 0.5, 0.8154], ["O", "1c", 0.5, 0.5, 0.5], ["O", "1d", 0, 0, 0.5]]}}, "values": {"formation_energy_eV_per_atom": -1.993, "energy_above_hull_meV_per_atom": 56, "cohesive_energy_eV_per_atom": 5.19, "band_gap_eV": 0.0, "states_at_fermi_level_per_eV_per_atom": 0.31, "unenhanced_sommerfeld_coefficient_mJ_per_K2_per_mol_of_atoms": 0.73, "density_g_per_cm3": 7.23, "volume_Å3_per_atom": 17.6, "magnetic_order": "ferrimagnetic", "kind_of_order_is_decided_in_this_method": false, "net_moment_μB_per_formula_unit": 2.97, "dimensions_of_bonding": 3, "is_polar": false, "nearest_neighbours_Å": {"Gd–O": 2.28, "V–As": 2.54, "Zn–As": 2.54}, "neighbours": {"Gd": "4 O at 2.28 Å and 4 As at 3.31 Å [1 more As at 3.99 Å]", "V": "4 As at 2.54 Å and 4 Zn at 2.81 Å [VAs₄ tetrahedron, angles 103 to 113°]", "Zn": "4 As at 2.54 Å and 4 V at 2.81 Å [ZnAs₄ tetrahedron, angles 103 to 113°]", "As": "2 V at 2.54 Å, 2 Zn at 2.54 Å and 4 Gd at 3.31 Å", "O1": "4 Gd at 2.28 Å", "O2": "4 Gd at 2.28 Å"}, "shortest_distances_of_other_pairs_Å": {"Gd–Gd": 3.59, "Gd–V": 3.88, "Gd–Zn": 3.88, "V–V": 3.98, "Zn–Zn": 3.98}, "lowest_mixture_of_other_formulas": [{"formula": "GdZnAsO", "space_group": "P4/nmm", "share_of_atoms": 0.445, "formation_energy_eV_per_atom": -2.002, "structure_is_from": "the Materials Project"}, {"formula": "Gd2O3", "space_group": "Ia-3", "share_of_atoms": 0.231, "formation_energy_eV_per_atom": -3.722, "structure_is_from": "the Materials Project"}, {"formula": "V4As3", "space_group": "C2/m", "share_of_atoms": 0.219, "formation_energy_eV_per_atom": -0.629, "structure_is_from": "the Materials Project"}, {"formula": "GdAs", "space_group": "Fm-3m", "share_of_atoms": 0.09, "formation_energy_eV_per_atom": -1.746, "structure_is_from": "the Materials Project"}, {"formula": "GdZn11", "space_group": "I4_1/amd", "share_of_atoms": 0.015, "formation_energy_eV_per_atom": -0.232, "structure_is_by_analogy": true}], "energy_above_that_mixture_meV_per_atom": 56}, "notes_on_the_results": {"notes": ["Through its 4 As and 4 O, Gd shares faces with 4 Gd, edges with 4 Gd, 2 V and 2 Zn, and corners with 4 Gd, 4 V and 4 Zn. Through its 4 As, V shares edges with 4 Gd and 4 Zn, and corners with 8 Gd and 4 V (V–As–V 103°). Through its 4 As, Zn shares edges with 4 Gd and 4 V, and corners with 8 Gd and 4 Zn (Zn–As–Zn 103°).", "The formation energy is relative to ferromagnetic hcp Gd, bcc V, hcp Zn, black As (not its usual form) and O₂ molecules.", "The magnetic order is undecided, since the lowest states are too close to rank with confidence.", "In its magnetic order, a distortion shifts atoms by up to 0.03 Å, which is averaged out in the structure that is given."]}, "run_times": {"relaxation_and_ground_state": ["The learned potential PET-OMat, first guess at the structure, which DFT may not use (8 atoms): 8 s on 4 vCPUs (AMD EPYC).", "r²SCAN single point, 10 runs (8 atoms, spin-polarised): from 18 s (64 k-points) to 1.8 min (800 k-points) on 4 vCPUs (Intel Xeon), summing to 8.1 min.", "r²SCAN single point, 8 runs (spin-polarised): from 17 s (16 atoms, 196 k-points, light settings) to 66 s (16 atoms, 400 k-points) on 16 vCPUs (Intel Xeon), summing to 4.2 min.", "r²SCAN relaxation, 4 runs (spin-polarised): from 29 s (8 atoms, 294 k-points, 6 steps) to 1.7 min (16 atoms, 168 k-points, 6 steps) on 16 vCPUs (Intel Xeon), summing to 3.4 min.", "r²SCAN single point with band energies, 2 runs (8 atoms, 800 k-points, spin-polarised): 28 s (bands at 15 k-points) and 59 s (bands at 275 k-points) on 16 vCPUs (Intel Xeon).", "Together these used 3.0 vCPU-hours."]}}